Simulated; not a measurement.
{"formula": "Y2PdAl6", "space_group": "P-3m1", "property": "plasma frequency and Fermi velocity", "method": {"name": "r²SCAN", "program": "The DFT code and BoltzTraP2 26.3.1", "known_error": "In our tests on 28 metals, its plasma frequencies missed the measured ones by 13% in the median and were mostly too high, most of all in the magnets Fe and FeSn, at 1.7 and 2.6 times the measured."}, "notes": ["BoltzTraP2 interpolated the bands from 382 irreducible k-points. The sums over the Fermi surface are at 300 K, without spin–orbit coupling. The plasma frequency is Drude's, unscreened. All electrons are taken to have one mean free path λ, which isn't calculated. Correlations that make electrons heavier are left out."], "values": {"plasma_frequency_eV": 3.94, "rms_fermi_velocity_1e5_m_per_s": 5.33, "resistivity_times_mean_free_path_1e-16_ohm_m2": 18.3, "lowest_plasma_frequency_eV": 3.72, "highest_plasma_frequency_eV": 4.04, "resistivity_times_mean_free_path_along_best_axis_1e-16_ohm_m2": 18.1, "resistivity_times_mean_free_path_along_worst_axis_1e-16_ohm_m2": 18.9}, "structure": {"cell": {"a": 5.787, "c": 5.882}, "sites": [["Y", "2d", "1/3", "2/3", 0.1363], ["Pd", "1a", 0, 0, 0], ["Al", "6i", 0.1724, 0.8276, 0.6779]], "relaxed_in": "r²SCAN", "starting_structure": "a calculated one from the Alexandria database"}, "ground_state": {"method": "r²SCAN", "program": "dft", "energy_above_hull_meV_per_atom": 69, "magnetic_order": "none"}, "notes_on_the_results": {"notes": ["The plasma frequency is 4.04 eV in the ab plane and 3.72 along c, with a root mean square of 3.94. On their own k-mesh, these sums have 0.40 states per eV and atom at the Fermi level.", "The resistivity times λ is 18.1 × 10⁻¹⁶ Ω m² in the ab plane and 18.9 along c, with a harmonic mean of 18.3."]}, "run_times": {"this_property": ["r²SCAN single point with band energies (9 atoms, 336 k-points, bands at 62 k-points): 9 s on 4 vCPUs (AMD EPYC).", "r²SCAN single point with band energies, 4 runs (9 atoms, 336 k-points): from 7 s (bands at 165 k-points) to 10 s (bands at 382 k-points) on 16 vCPUs (AMD EPYC), summing to 34 s.", "BoltzTraP2, band interpolation and Boltzmann transport, 3 runs (9 atoms): from 7 s (5 bands, 62 irreducible k-points) to 9 s (6 bands, 382 irreducible k-points) on 4 vCPUs (AMD EPYC), summing to 23 s.", "Together these used 11 vCPU-minutes."]}}